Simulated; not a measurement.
{"formula": "Ag2HPO4", "space_group": "P3_112", "property": "band gap", "method": {"name": "HSE06, without phonons or spin–orbit coupling, but for the values that name the coupling", "program": "dft", "known_error": "In our tests on 80 compounds of Cu or Ag, HSE06 missed the measured gap by 0.35 eV on average, and was usually too narrow."}, "notes": ["HSE06's band edges were sought on its k-mesh, at points where the ground state's bands lie at or near their edges, and where its own levels pointed to a narrower gap. So a place that symmetry doesn't fix is usually taken from those bands, and is only rough.", "Coordinates of k are in the reciprocal axes of the conventional cell."], "values": {"band_gap_eV": 2.93, "gap_type": "indirect", "valence_top_at": "near k = (0.67, −0.33, 0.4)", "conduction_bottom_at": "Γ", "least_direct_gap_eV": 3.1, "least_direct_gap_at": "Γ", "band_gap_with_spin_orbit_eV": 2.89}, "structure": {"cell": {"a": 6.319, "c": 8.628}, "sites": [["Ag", "3a", 0.0695, 0.9305, "1/3"], ["Ag", "3a", 0.8003, 0.1997, "1/3"], ["H", "3b", 0.352, 0.648, "5/6"], ["P", "3a", 0.4923, 0.5077, "1/3"], ["O", "6c", 0.1778, 0.4687, 0.8819], ["O", "6c", 0.4065, 0.1466, 0.7466]], "relaxed_in": "r²SCAN", "starting_structure": "a measured one from the Crystallography Open Database"}, "ground_state": {"method": "r²SCAN", "program": "dft", "energy_above_hull_meV_per_atom": 4, "band_gap_eV": 1.75, "magnetic_order": "none"}, "notes_on_the_results": {"notes": ["The gap with spin–orbit coupling is HSE06's, less the 0.04 eV that the coupling takes from the gap in r²SCAN on this structure."]}, "run_times": {"this_property": ["HSE06 single point with band energies (24 atoms, 48 k-points, bands at 4 k-points): 2.5 min on 16 vCPUs (AMD EPYC).", "r²SCAN+SOC single point with band energies (24 atoms, 48 k-points, with a search for the band edges over many further k-points): 66 s on 16 vCPUs (AMD EPYC).", "Together these used 57 vCPU-minutes.", "Of these, the runs added for a study of the band edges with spin–orbit coupling (methods run: r²SCAN+SOC) used 18 vCPU-minutes.", "A calculation may also rest on runs that weren't added for it."]}}